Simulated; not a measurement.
{"formula": "C32H32N2O4S4", "space_group": "P-1", "property": "band gap", "method": {"name": "HSE06, without phonons or spin–orbit coupling, but for the values that name the coupling", "program": "dft", "known_error": ""}, "notes": ["HSE06's band edges were sought on its k-mesh, at points where the ground state's bands lie at or near their edges, and where its own levels pointed to a narrower gap. So a place that symmetry doesn't fix is usually taken from those bands, and is only rough.", "Coordinates of k are in the reciprocal axes of the conventional cell."], "caution": "The crystal's structure or ground state is in some doubt; see the notes after the results.", "values": {"band_gap_eV": 1.82, "gap_type": "indirect, but nearly direct", "valence_top_at": "near k = (−0.25, 0.5, 0.25)", "conduction_bottom_at": "zone-boundary point k = (−0.5, 0.5, 0.5)", "least_direct_gap_eV": 1.85, "least_direct_gap_at": "zone-boundary point k = (−0.5, 0.5, 0.5)", "band_gap_with_spin_orbit_eV": 1.82}, "structure": {"cell": {"a": 5.03, "b": 5.376, "c": 27.312, "alpha": 92.12, "beta": 97.3, "gamma": 95.91}, "sites": [["C", "2i", -0.0483, 0.2835, 0.4415], ["C", "2i", -0.0645, 0.4377, 0.2395], ["C", "2i", 0.0736, 0.5278, 0.524], ["C", "2i", 0.2034, 0.2182, 0.721], ["C", "2i", 0.0264, 0.6974, 0.3101], ["C", "2i", 0.2292, 0.7179, 0.602], ["C", "2i", 0.2481, 0.9497, 0.9368], ["C", "2i", 0.1079, 0.4902, 0.2878], ["C", "2i", 0.3536, 0.2386, 0.8465], ["C", "2i", 0.1938, 0.7084, 0.9631], ["C", "2i", 0.3962, 0.5283, 0.6016], ["C", "2i", 0.4609, 0.3714, 0.8037], ["C", "2i", 0.577, 0.2044, 0.8885], ["C", "2i", 0.3191, 0.3877, 0.3152], ["C", "2i", 0.5164, 0.9675, 0.9161], ["C", "2i", 0.3982, 0.5235, 0.3601], ["H", "2i", 0.2335, 0.8074, 0.1269], ["H", "2i", 0.2446, 1.112, 0.9622], ["H", "2i", 0.2387, 0.8485, 0.6335], ["H", "2i", 0.0846, 0.9604, 0.9067], ["H", "2i", 0.0057, 0.7017, 0.9793], ["H", "2i", 0.0991, 0.1509, 0.4479], ["H", "2i", 0.1995, 0.3438, 0.8598], ["H", "2i", 0.254, 1.0558, 0.8322], ["H", "2i", 0.356, 0.6875, 0.9928], ["H", "2i", 0.5527, 0.5619, 0.8145], ["H", "2i", 0.1781, 0.5453, 0.9373], ["H", "2i", 0.3206, 1.045, 0.0537], ["H", "2i", 0.4836, 0.1961, 0.1092], ["H", "2i", 0.3881, 0.631, 0.0857], ["H", "2i", 0.6127, 0.267, 0.7895], ["H", "2i", 0.4121, 0.2261, 0.304], ["O", "2i", -0.0511, 0.282, 0.207], ["O", "2i", 0.3341, 0.045, 0.7141], ["N", "2i", 0.2508, 0.3861, 0.7624], ["S", "2i", 0.3259, 0.3496, 0.5466], ["S", "2i", 0.2103, 0.7756, 0.366]], "relaxed_in": "r²SCAN+rVV10", "starting_structure": "a measured one from the Crystallography Open Database"}, "ground_state": {"method": "r²SCAN+rVV10", "program": "dft", "energy_above_hull_meV_per_atom": 169, "band_gap_eV": 1.31, "magnetic_order": "none"}, "notes_on_the_results": {"notes": ["Spin–orbit coupling doesn't change the gap in r²SCAN on this structure, and so is taken not to change HSE06's.", "The remaining notes are on the crystal's structure and ground state.", "The crystal's relaxation moved far from the starting structure.", "Its volume ends 9% smaller than in the measured structure from which it began. The calculation leaves out thermal and zero-point expansion."]}, "run_times": {"this_property": ["HSE06 single point with band energies (74 atoms, 12 k-points, bands at 7 k-points): 70 s on 32 vCPUs (Intel Xeon).", "r²SCAN single point, 2 runs (74 atoms): 15 s (25 k-points) and 53 s (60 k-points) on 16 vCPUs (Intel Xeon).", "r²SCAN single point with band energies, 2 runs (74 atoms, 25 k-points): 33 s (bands at 63 k-points) and 36 s (bands at 29 k-points) on 16 vCPUs (Intel Xeon).", "r²SCAN+SOC single point with band energies (74 atoms, 25 k-points, with a search for the band edges over many further k-points): 1.9 min on 16 vCPUs (Intel Xeon).", "Together these used 1.7 vCPU-hours.", "Of these, the runs added for a study of the band edges with spin–orbit coupling (methods run: r²SCAN, r²SCAN+SOC) used 67 vCPU-minutes.", "A calculation may also rest on runs that weren't added for it."]}}